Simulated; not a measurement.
{"property": "binding energies and charge levels of a defect pair", "host": "rutile TiO₂", "formula": "TiO2", "space_group": "P4_2/mnm", "defect": "Al on a site of Ti next to an interstitial H", "symbol": "Al_Ti–H_i", "method": "The defects' values and the gaps are calculated by DFT, and not measured. The main ones are the hybrid HSE06's, with r²SCAN's beside them where those were obtained. The program is the DFT code, a plane-wave PAW code, at 420 eV, with one mean-value k-point in each supercell. In every functional the cell is held at r²SCAN's lattice, and the host's sites and the distances between them are r²SCAN's. At each charge r²SCAN relaxed many starts in the small cell (sites, bonds made or broken, spins and random moves), and the best of those in the main cell. HSE06 then relaxed the best few at the charges that might be stable, with further starts where a carrier might settle on one atom. Charged cells have Kumagai and Oba's correction (Phys. Rev. B 89, 195205), by our own code, with the static permittivity. Band edges are the perfect crystal's in the same functional, a hybrid's from a coarse mesh plus r²SCAN's change to a fine one, and they aren't shifted to the measured gap. As a check of the size, r²SCAN's lowest structures were relaxed again in the large cell. There is no spin–orbit coupling, dispersion term or vibrational energy. Each run's spin is collinear and fixed. Open shells with no net spin were tried only on dangling bonds in a covalent crystal, or where some moments had turned over by themselves. Holes on separate anions were mostly tried only with parallel spins, so their net spin is undecided.", "known_error": "Against 60 measured levels of pairs, most of them in Si and none a deep one in an oxide, this method's HSE06 missed by 0.09 eV on average and by at most 0.42, so close levels or spins may be in the wrong order, and 14 of the 60 came out metastable or at or beyond a band's edge. Against 18 measured binding energies HSE06 missed by 0.21 eV on average and by at most 0.74, nearly always binding too strongly. Other functionals' values weren't checked against measurements. Levels in wide-gap oxides and nitrides are probably less sure, since they move with the share of exact exchange. The large cell moved about 95% of r²SCAN's levels and bindings by 0.09 eV or less, though it tends to move a layered host's further. Searching 61 defects again, with three times the random moves, found a lower state in HSE06 for 5 of them, by 0.2 to 0.5 eV, and at 7 of 183 stable charges.", "definitions": "The two parts are nearest neighbours of their kinds of site, and an interstitial lies beside its partner or on an atom beside it. A binding energy is the separate parts' energy less the pair's, so it's positive where they attract. At a fixed charge the parts share it in the cheapest way that their counted states allow, which may leave a hole (h⁺) or an electron (e⁻) to the crystal. At a given Fermi level each has its own stable charge, and electrons come and go at that level. A neutral defect is the lowest of its neutral state and its charged ones with their carriers given to the crystal, at the band's edge or self-trapped. Each charge has the lowest sites, shape and spin that were found for it, so a level may join states on unlike sites. Levels are thermodynamic. Stable charges, structures and unlabelled values are HSE06's. A level at or just beyond an edge is of a localised state, and may lie inside the real gap, above all where HSE06's is too narrow. Another functional's values are for the same charges, from its own valence band, and may lie outside its own gap. They're left out where no such state was obtained in it, or its lowest isn't counted. A state isn't counted if a carrier has over 30% of its weight spread on the far half of the atoms, so shallow, hydrogen-like levels are missing, and such a donor or acceptor shows as charged across the gap. Nor is one in which the host breaks down at an extreme charge, by joining its anions with more holes than the parts bring or by further atoms leaving their sites, though most that have a milder charge's shape do count, as do most pairs with v_O at +2. Such states weren't searched in full. A state's energy is its cell's less the perfect cell's, with its electrons exchanged at the valence band's top and no reservoir for its atoms. Its nearest atoms are in Å from its middle. An atom's moment is the spin in its share of the cell, which can be a neighbour's dangling bond's. A small v is a vacancy.", "notes_with_values_in_HSE06_unless_they_name_another_method": ["Some of these results are doubtful; see the notes after them."], "band_gap_eV": {"HSE06": 3.38, "r2SCAN": 2.22}, "binding_energies": {"at_fixed_charge": [{"reaction": "Al_Ti(0) + H_i(+1) → Al_Ti–H_i(+1)", "binding_eV": {"HSE06": 0.08}}, {"reaction": "Al_Ti(-1) + H_i(+1) → Al_Ti–H_i(0)", "binding_eV": {"HSE06": 0.12, "r2SCAN": 0.13, "r2SCAN_in_the_large_cell": 0.1}}, {"reaction": "Al_Ti(-1) + H_i(0) → Al_Ti–H_i(-1)", "binding_eV": {"HSE06": 0.13}}], "by_fermi_level_in_HSE06": [{"fermi_level": "the host's own trapped hole's", "reaction": "Al_Ti(+1) + H_i(+1) + e⁻ → Al_Ti–H_i(+1)", "binding_eV": {"HSE06": -0.04}}, {"fermi_level": "mid-gap", "reaction": "Al_Ti(-1) + H_i(+1) → Al_Ti–H_i(0)", "binding_eV": {"HSE06": 0.12}}, {"fermi_level": "the host's own trapped electron's", "reaction": "Al_Ti(-1) + H_i(0) → Al_Ti–H_i(-1)", "binding_eV": {"HSE06": 0.13}}], "between_neutral_defects_in_HSE06": {"binding_eV": {"HSE06": 2.96}, "with_their_carriers_in_the_crystal": []}}, "stable_charges_in_HSE06": [1, 0, -1], "charge_transition_levels": [{"transition": "(+1/0)", "above_valence_band_eV": {"HSE06": 0.28}, "below_conduction_band_in_HSE06_eV": 3.11}, {"transition": "(0/-1)", "above_valence_band_eV": {"HSE06": 3.15}, "below_conduction_band_in_HSE06_eV": 0.24}], "parts_alone": {"Al_Ti": {"stable_charges_in_HSE06": [1, 0, -1], "charge_transition_levels": [{"transition": "(+1/0)", "above_valence_band_eV": {"HSE06": 0.31}, "below_conduction_band_in_HSE06_eV": 3.08}, {"transition": "(0/-1)", "above_valence_band_eV": {"HSE06": 0.32}, "below_conduction_band_in_HSE06_eV": 3.06}]}, "H_i": {"stable_charges_in_HSE06": [1, 0], "charge_transition_levels": [{"transition": "(+1/0)", "above_valence_band_eV": {"HSE06": 3.16}, "below_conduction_band_in_HSE06_eV": 0.22}]}}, "states": [{"method": "HSE06", "charge": 1, "stable_for_fermi_levels_eV": [0.0, 0.28], "net_spin_μB": 1, "structure": "One Al lies on a 6-fold site of Ti, with 6 O at 1.87 to 1.96 Å and 1 H at 2.33 Å. One H lies between the sites, with 1 O at 0.97 Å. Those two atoms are 2.33 Å apart. Its largest moments, in μB, are 0.87 on O.", "energy_eV": {"HSE06": 1945.395}, "of_which_Kumagai_Oba_correction_eV": -0.07, "nearest_atoms": ["Al -0.89 0.08 0.74", "H 0.89 -0.08 -0.74", "O 0.13 -0.69 -0.74", "O 0.00 -0.79 2.13", "O -1.79 0.98 2.13", "O -2.25 -1.26 0.63", "O -1.79 0.98 -0.74", "O 0.44 1.50 0.66", "O 2.74 0.95 -0.81", "O 0.46 1.51 -2.26", "O 2.31 -1.34 0.67", "Ti 1.42 -2.42 -0.80", "O 2.29 -1.32 -2.29", "Ti -0.90 0.09 -2.47", "Ti 1.40 2.54 -0.83"], "next_state_found": {"method": "HSE06", "higher_by_eV": {"HSE06": 0.11}, "net_spin_μB": 1, "structure": "One Al lies on a 6-fold site of Ti, with 6 O at 1.91 to 1.94 Å and 1 H at 2.32 Å. One H lies between the sites, with 1 O at 0.97 Å. Those two atoms are 2.32 Å apart. Its largest moments, in μB, are 0.86 on O."}}, {"method": "HSE06", "charge": 0, "stable_for_fermi_levels_eV": [0.28, 3.15], "net_spin_μB": 0, "structure": "One Al lies on a 6-fold site of Ti, with 6 O at 1.88 to 1.97 Å and 1 H at 2.33 Å. One H lies between the sites, with 1 O at 0.97 Å. Those two atoms are 2.33 Å apart.", "energy_eV": {"HSE06": 1945.673}, "of_which_Kumagai_Oba_correction_eV": 0, "nearest_atoms": ["Al -0.91 0.11 0.72", "H 0.91 -0.11 -0.72", "O 0.15 -0.71 -0.71", "O -1.77 0.97 2.15", "O -1.77 0.96 -0.75", "O 0.01 -0.79 2.14", "O -2.23 -1.31 0.68", "O 0.50 1.49 0.70", "O 2.78 0.93 -0.78", "O 0.51 1.49 -2.25", "O 2.33 -1.35 0.70", "Ti 1.46 -2.45 -0.76", "O 2.32 -1.34 -2.25", "Ti -0.99 0.17 -2.33", "Ti 1.41 2.52 -0.79"], "next_state_found": {"method": "HSE06", "higher_by_eV": {"HSE06": 0.14}, "net_spin_μB": 0, "structure": "One H lies between the sites, with 1 O at 0.97 Å. One Al lies on a 6-fold site of Ti, with 6 O at 1.90 to 2.00 Å. Those two atoms are 2.55 Å apart."}}, {"method": "HSE06", "charge": -1, "stable_for_fermi_levels_eV": [3.15, 3.38], "net_spin_μB": 1, "structure": "One Al lies on a 6-fold site of Ti, with 6 O at 1.87 to 1.98 Å and 1 H at 2.33 Å. One H lies between the sites, with 1 O at 0.97 Å. Those two atoms are 2.33 Å apart. Its largest moments, in μB, are 0.72 on Ti.", "energy_eV": {"HSE06": 1948.82}, "of_which_Kumagai_Oba_correction_eV": 0.052, "nearest_atoms": ["Al -0.91 0.11 0.72", "H 0.91 -0.11 -0.72", "O 0.15 -0.71 -0.71", "O -1.76 0.96 2.15", "O -1.76 0.95 -0.75", "O 0.01 -0.79 2.14", "O -2.24 -1.31 0.68", "O 0.50 1.49 0.70", "O 2.77 0.93 -0.77", "O 0.51 1.50 -2.25", "O 2.33 -1.35 0.70", "Ti 1.45 -2.44 -0.77", "O 2.31 -1.34 -2.24", "Ti -1.00 0.17 -2.33", "Ti 1.40 2.52 -0.79", "Ti -3.15 2.36 2.18"]}], "search": {"charges_tried": [-2, -1, 0, 1, 2], "r2SCAN_relaxations_in_the_small_cell": 273, "r2SCAN_relaxations_in_the_main_cell": 12, "HSE06_relaxations": 12}, "host_crystal": {"lattice": "relaxed in r²SCAN", "primitive_cell_Å": ["0.0000 0.0000 2.9535", "4.5969 0.0000 0.0000", "0.0000 4.5969 0.0000"], "atoms_Å": ["Ti 0.0000 0.0000 0.0000", "Ti 2.2985 2.2985 1.4767", "O 1.4004 1.4004 0.0000", "O 3.1965 3.1965 0.0000", "O 0.8980 3.6989 1.4767", "O 3.6989 0.8980 1.4767"], "static_permittivity_in_r2SCAN_xx_yy_zz": ["taken as 300, since a polar vibration is very soft", "taken as 300, since a polar vibration is very soft", "taken as 300, since a polar vibration is very soft"], "supercells": {"small": {"atoms": 78, "nearest_image_Å": 9.7}, "main": {"atoms": 144, "nearest_image_Å": 12.8, "matrix": [[3, 0, 2], [-3, 2, 0], [-3, 0, 2]], "k_point": [0.23, -0.23, 0.25]}, "large": {"atoms": 324, "nearest_image_Å": 16.4}}}, "notes_on_the_results": {"notes_with_values_in_HSE06_unless_they_name_another_method": ["This host has a very soft polar vibration, so its defects' energies depend more than most on the cell and the lattice.", "In HSE06 the host traps a hole by itself, 0.20 eV from the band's edge, so a further one that a defect holds no more than 0.05 eV deeper isn't counted.", "In HSE06 the host traps an electron by itself, 0.10 eV from the band's edge, so a further one that a defect holds no more than 0.05 eV deeper isn't counted."]}, "run_times": ["search of many r²SCAN relaxations, four at a time, in the small cell, 8 runs (78 to 79 atoms): 544 to 1,159 s each on 16 vCPUs (AMD EPYC).", "r²SCAN relaxation, in the main cell, 13 runs: 44 to 243 s each on 8 vCPUs (AMD EPYC).", "HSE06 band edges, in the primitive cell (6 atoms): 9 s on 32 vCPUs (AMD EPYC).", "r²SCAN band edges, in the primitive cell, 2 runs (6 atoms): 6 to 11 s each on 32 vCPUs (AMD EPYC).", "HSE06 relaxation, in the main cell, 13 runs: 6 to 22 s each on one H100.", "r²SCAN relaxation, in the large cell: 66 s on 32 vCPUs (AMD EPYC).", "r²SCAN relaxation, in the large cell: 8 s on one H100."]}